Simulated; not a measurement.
{"formula": "KGdTeSe", "space_group": "R3m", "property": "magnetic ordering temperature, exchange couplings and magnons", "method": {"name": "r²SCAN+rVV10 fit to collinear orders' energies, with a classical Monte Carlo", "program": "The DFT code and UppASD 6.0.2", "known_error": "Our tests had too few crystals with such spins to give its error."}, "notes": ["These values belong to the calculated collinear order, which may well not be the real one, and another order would have others.", "The couplings are from the energies of collinear orders, with the relaxed crystal held. 14 runs were made, in cells of up to 16 atoms. The k-meshes have 24 to 49 points.", "The model leaves out anisotropy, which can hold a collinear order against a small gain.", "The Curie–Weiss temperature is much rougher than an ordering temperature, and can have the wrong sign where couplings compete.", "A coupling's neighbours are the number of such pairs that an atom of its first site has, on average.", "With the same couplings, quantum spins S would have mean-field and Curie–Weiss temperatures (S + 1)/S times as large as these classical ones.", "The model leaves out the spins' dipolar energy, which matters where they order at a few kelvin.", "The values leave out spin–orbit coupling.", "The remaining notes are on the crystal's structure and ground state.", "The gap in r²SCAN+rVV10 is typically 20 to 30% too narrow, by our tests.", "With spin–orbit coupling a gap in r²SCAN+rVV10 is usually too narrow, so it needn't be nearer the real one than the gap without.", "r²SCAN+rVV10 can choose the wrong magnetic order, or give one to a crystal that really has none."], "caution": "Some of these results are doubtful; see the notes after them.", "structure": {"cell": {"a": 4.352, "c": 23.537}, "sites": [["K", "3a", 0, 0, 0], ["Gd", "3a", 0, 0, 0.4893], ["Te", "3a", 0, 0, 0.233], ["Se", "3a", 0, 0, 0.7588]], "relaxed_in": "r²SCAN+rVV10", "starting_structure": "a calculated one from the Open Quantum Materials Database"}, "values": {"neel_temperature_K": null, "mean_field_temperature_K": null, "curie_weiss_temperature_K": -8.4, "model_keeps_the_order": false, "magnon_bandwidth_meV": null, "mean_spins_with_what_they_induce_μB": {"Gd": 7.0}, "chief_couplings": [{"pair": "Gd–Gd", "distance_Å": 4.35, "neighbours": 6, "spins": "67% opposed", "J_meV": -0.31}, {"pair": "Gd–Gd", "distance_Å": 8.7, "neighbours": 6, "spins": "parallel", "J_meV": -0.05}]}, "ground_state": {"method": "r²SCAN+rVV10", "program": "dft", "energy_above_hull_meV_per_atom": 13, "magnetic_order": "antiferromagnetic"}, "notes_on_the_results": {"notes": ["They are fitted to E = −Σ J e·e over pairs of unit vectors, so a positive J favours parallel spins. There are 4 couplings, out to 8.7 Å, which take in those of longer bonds. Of the couplings, 2 are too small to tell from none, and taken as none. The fit misses the energies by 0.03 meV per spin, where those energies span 1.5 meV per spin. So large a misfit could hide weak couplings that matter, so the results are rough. One of the orders lies 0.19 meV per spin below the calculated order.", "All of one atom's couplings add up to: Gd +0.36 meV. In such a sum each counts as positive where it favours this order. In the model, parallel spins lie 1.3 meV per spin above this order, with the structure held.", "Cooled in UppASD, the model ends in a spiral or canted state, 0.36 meV per spin below this order. That gain is 66.8% of the cooled state's energy. In that state the Gd–Gd pairs at 4.35 Å that are parallel in this order have a mean cosine of −0.50, and the Gd–Gd pairs at 4.35 Å that are opposed in this order have a mean cosine of −0.50.", "In a classical Monte Carlo (UppASD) the cooled state orders at 1.6 K, against 4.2 K in mean field. Since that state isn't the collinear order that was calculated, neither of its temperatures is given as a value. In one direction its order has next to no stiffness, since its layers or chains are hardly coupled or since couplings cancel, and a lone layer or chain of such spins never quite orders. So the Monte Carlo's figure is only an estimate: the temperature at which the order spreads across the finite sample that was simulated, or across one of its layers. Whether and where the real crystal orders would depend on its anisotropy and on quantum fluctuations, which are left out."]}, "run_times": {"this_property": ["r²SCAN+rVV10 single point, 6 runs (8 atoms, spin-polarised): from 21 s (49 k-points) to 27 s (36 k-points) on 4 vCPUs (Intel Xeon), summing to 2.5 min.", "r²SCAN+rVV10 single point, 8 runs (16 atoms, spin-polarised): from 10 s (24 k-points) to 16 s (3×3×3 k-mesh) on 16 vCPUs (Intel Xeon), summing to 1.8 min.", "UppASD, classical Heisenberg Monte Carlo temperature scan with the model's ground state (2 spins and 12 couplings per cell, supercells of some thousands of spins): 85 s on 16 vCPUs (AMD EPYC).", "Together these used 62 vCPU-minutes."]}}